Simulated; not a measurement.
{"material": "Sr(111) on TiC(110) (rock salt structure)", "family": "metal films on conducting carbides and nitrides", "design": {"metal": "Sr(111)", "substrate": "TiC(110)"}, "interface": "Sr(111) on TiC(110) (rock salt structure)", "metal_structure": "fcc", "model": "A clean film on a clean face, at 0 K. It is strained to a common cell with at least six of its atoms to a layer, and never to a smaller one or a multiple of that, even where the two lattices match, so it usually meets the face at many different sites. The work of adhesion is the work to part them, or twice the metal's surface energy if that is less. The contact angle follows from it by the Young–Dupré equation.", "method": "r²SCAN+rVV10 with PAW at 450 eV, in the DFT code. The learned potential PET-MAD searched for the face's reconstruction and the film's placing, and DFT relaxed the lowest that it found, with the ceramic's lower half held and the film's outer layers rigid. There is no dipole correction. The ceramic's surface energy is that of the lowest reconstruction that PET-MAD found in short searches of the face's smallest cell and of larger ones, by r²SCAN+rVV10, with its own PAW datasets and a smooth cutoff centred on 390 eV. It was relaxed on the slab's top, and the underside's share was taken off, so that the value is for a slab with it on both faces. A longer search might lower it. Each material's crystal, the ceramic's surface energy, the metal's and an insulator's band edges were calculated once beforehand, and aren't among this design's timed runs. The crystals and edges are from the DFT code, and a surface energy whose method isn't given above is from the DFT code.", "check_against_measurements": {"summary": "The work of adhesion was compared with published wetting, mostly read at second hand (Samsonov 1980, Xiao 1996, Nicholas 1998, Frage 2002, and others). Nearly all is of liquid drops, whose works were divided by 0.78, the median ratio of the liquids' measured tensions to the calculated surface energies. Only six pairs on these crystals were scored, too few for a verdict. Changes between Ag, Cu, Co and Ni on TiN were 0.89 J/m² off, against 1.68 for predicting none. The one change of substrate was 2.7 J/m² off, against a single doubtful angle for Co on ZrN, so the least change is supported only for a change of metal. On TiN and TiC, Ag, Cu, Co and Sn came out 0.5 to 1.2 J/m² too high. Pairs that reacted in the laboratory or were disputed were left out, though some are allowed here, such as Co on TiC. The angle was not scored, and the height is unchecked. Those six are all on the rock salt structure. Two that were found later, Cu on Mo₂C and Ag on Ti₂SnC, were missed by 0.1 and 0.2 J/m². The second was calculated to wet fully, so its value is just twice silver's surface energy. The other structures are unchecked, as are films of Sb, Bi and compounds.", "properties": {"work of adhesion": {"bar": "missed, with an error in a change of 1.30 J/m² where at most 0.45 was allowed, on 4 independent changes where 8 were needed", "least_change_taken_as_resolved": "1.5 J/m²"}}}, "caution": "Some of these results are doubtful; see the notes after them.", "work_of_adhesion_J_per_m2": null, "work_to_part_J_per_m2": null, "work_to_part_before_sides_relax_J_per_m2": null, "work_to_part_by_PET_MAD_J_per_m2": null, "given_back_as_sides_relax_J_per_m2": null, "contact_angle_degrees": null, "metal_surface_energy_J_per_m2": 0.43, "ceramic_surface_energy_mean_of_both_faces_J_per_m2": 3.45, "first_layer_above_highest_ceramic_atom_angstrom": 2.1, "first_layer_to_nearest_ceramic_atom": {"Sr–C": {"least_angstrom": 2.47, "mean_angstrom": 2.51, "film_atoms": 6, "film_atoms_near_the_least": 6, "near_means_within_angstrom": 0.35}, "Sr–Ti": {"least_angstrom": 3.4, "mean_angstrom": 3.45, "film_atoms": 6, "film_atoms_near_the_least": 6, "near_means_within_angstrom": 0.35}}, "in_the_top_angstrom_of_a_cell_of_the_bare_face": "1 C and 1 Ti, for the reconstruction under the film", "area_angstrom2": 92.4, "film_principal_strains": [0.0074, -0.0404], "angle_as_laid_between_film_shortest_in_plane_bond_and_face_shortest_repeat_degrees": 31.2, "k_mesh": [6, 1, 1], "structure_relaxed_by_PET_MAD": {"cell_angstrom": [[0.0, 4.321, 0.0], [-21.387, 0.0, 0.0], [0.0, 0.0, 31.677]], "elements": ["C", "C", "C", "C", "C", "C", "C", "Ti", "Ti", "Ti", "Ti", "Ti", "Ti", "Ti", "C", "C", "C", "C", "C", "C", "C", "Ti", "Ti", "Ti", "Ti", "Ti", "Ti", "Ti", "C", "C", "C", "C", "C", "C", "C", "Ti", "Ti", "Ti", "Ti", "Ti", "Ti", "Ti", "C", "C", "C", "C", "C", "C", "C", "Ti", "Ti", "Ti", "Ti", "Ti", "Ti", "Ti", "C", "C", "C", "C", "C", "C", "C", "Ti", "Ti", "Ti", "Ti", "Ti", "Ti", "Ti", "C", "C", "C", "C", "C", "C", "C", "Ti", "Ti", "Ti", "Ti", "Ti", "Ti", "Ti", "Sr", "Sr", "Sr", "Sr", "Sr", "Sr", "Sr", "Sr", "Sr", "Sr", "Sr", "Sr", "Sr", "Sr", "Sr", "Sr", "Sr", "Sr", "Sr", "Sr", "Sr", "Sr", "Sr", "Sr"], "positions_angstrom": [[-18.333, 2.162, 5.5], [-15.278, 2.162, 5.5], [-12.222, 2.162, 5.5], [-9.167, 2.162, 5.5], [-6.112, 2.162, 5.5], [-3.056, 2.162, 5.5], [-0.001, 2.162, 5.5], [-18.331, 4.32, 5.62], [-15.276, 4.32, 5.62], [-12.22, 4.32, 5.62], [-9.165, 4.32, 5.62], [-6.11, 4.32, 5.62], [-3.055, 4.32, 5.62], [-21.386, 4.32, 5.62], [-16.804, 0.0, 6.951], [-13.749, 0.0, 6.951], [-10.693, 0.0, 6.951], [-7.638, 0.0, 6.951], [-4.583, 0.0, 6.951], [-1.527, 0.0, 6.951], [-19.859, 0.0, 6.951], [-16.804, 2.16, 6.975], [-13.749, 2.16, 6.975], [-10.694, 2.16, 6.975], [-7.638, 2.16, 6.975], [-4.583, 2.16, 6.975], [-1.528, 2.16, 6.975], [-19.86, 2.16, 6.975], [-18.332, 2.16, 8.559], [-15.276, 2.16, 8.559], [-12.221, 2.16, 8.559], [-9.166, 2.16, 8.559], [-6.111, 2.16, 8.559], [-3.055, 2.16, 8.559], [0.0, 2.16, 8.559], [-18.332, 0.0, 8.559], [-15.276, 0.0, 8.559], [-12.221, 0.0, 8.559], [-9.166, 0.0, 8.559], [-6.111, 0.0, 8.559], [-3.055, 0.0, 8.559], [0.0, 0.0, 8.559], [-16.804, -0.001, 10.102], [-13.734, -0.001, 10.105], [-10.678, -0.001, 10.097], [-7.641, -0.001, 10.044], [-4.579, -0.001, 10.043], [-1.542, -0.001, 10.096], [-19.874, -0.001, 10.105], [-16.804, 2.162, 10.059], [-13.739, 2.162, 10.061], [-10.688, 2.162, 10.053], [-7.639, 2.161, 10.01], [-4.581, 2.161, 10.009], [-1.532, 2.162, 10.053], [-19.868, 2.162, 10.061], [-18.346, 2.158, 11.678], [-15.26, 2.158, 11.678], [-12.178, 2.158, 11.683], [-9.133, 2.158, 11.639], [-6.11, 2.159, 11.565], [-3.086, 2.158, 11.638], [-21.427, 2.158, 11.684], [-18.347, -0.001, 11.672], [-15.263, -0.001, 11.673], [-12.184, -0.001, 11.682], [-9.137, -0.001, 11.632], [-6.112, -0.001, 11.561], [-3.084, -0.001, 11.631], [-0.038, -0.001, 11.682], [-16.805, -0.002, 13.231], [-13.692, -0.002, 13.24], [-10.572, -0.003, 13.244], [-7.54, -0.0, 13.117], [-4.677, -0.0, 13.114], [-1.649, -0.003, 13.244], [-19.918, -0.002, 13.24], [-16.804, 2.158, 13.002], [-13.712, 2.158, 13.009], [-10.624, 2.159, 13.012], [-7.591, 2.159, 12.919], [-4.631, 2.159, 12.917], [-1.598, 2.159, 13.011], [-19.897, 2.159, 13.009], [-15.222, 4.317, 15.289], [-33.394, 8.648, 15.311], [-21.601, 4.32, 15.311], [-18.381, 8.646, 15.289], [-29.968, 4.32, 15.346], [-25.036, 8.643, 15.348], [-16.824, 2.192, 18.989], [-34.682, 4.366, 19.31], [-23.874, 2.191, 19.026], [-20.33, 4.361, 19.313], [-31.141, 2.194, 19.032], [-27.494, 4.357, 19.17], [-17.861, 4.363, 22.675], [-14.297, 2.203, 22.675], [-24.99, 4.363, 22.675], [-21.426, 2.203, 22.675], [-32.119, 4.363, 22.675], [-28.555, 2.203, 22.675], [-15.485, 4.363, 26.177], [-33.308, 6.524, 26.177], [-22.614, 4.363, 26.177], [-19.05, 6.524, 26.177], [-29.743, 4.363, 26.177], [-26.178, 6.524, 26.177]]}, "structure_relaxed_by_DFT": {"cell_angstrom": [[0.0, 4.321, 0.0], [-21.387, 0.0, 0.0], [0.0, 0.0, 31.677]], "elements": ["C", "C", "C", "C", "C", "C", "C", "Ti", "Ti", "Ti", "Ti", "Ti", "Ti", "Ti", "C", "C", "C", "C", "C", "C", "C", "Ti", "Ti", "Ti", "Ti", "Ti", "Ti", "Ti", "C", "C", "C", "C", "C", "C", "C", "Ti", "Ti", "Ti", "Ti", "Ti", "Ti", "Ti", "C", "C", "C", "C", "C", "C", "C", "Ti", "Ti", "Ti", "Ti", "Ti", "Ti", "Ti", "C", "C", "C", "C", "C", "C", "C", "Ti", "Ti", "Ti", "Ti", "Ti", "Ti", "Ti", "C", "C", "C", "C", "C", "C", "C", "Ti", "Ti", "Ti", "Ti", "Ti", "Ti", "Ti", "Sr", "Sr", "Sr", "Sr", "Sr", "Sr", "Sr", "Sr", "Sr", "Sr", "Sr", "Sr", "Sr", "Sr", "Sr", "Sr", "Sr", "Sr", "Sr", "Sr", "Sr", "Sr", "Sr", "Sr"], "positions_angstrom": [[-18.333, 2.162, 5.5], [-15.278, 2.162, 5.5], [-12.222, 2.162, 5.5], [-9.167, 2.162, 5.5], [-6.112, 2.162, 5.5], [-3.056, 2.162, 5.5], [-0.001, 2.162, 5.5], [-18.331, 4.32, 5.62], [-15.276, 4.32, 5.62], [-12.22, 4.32, 5.62], [-9.165, 4.32, 5.62], [-6.11, 4.32, 5.62], [-3.055, 4.32, 5.62], [-21.386, 4.32, 5.62], [-16.804, 0.0, 6.951], [-13.749, 0.0, 6.951], [-10.693, 0.0, 6.951], [-7.638, 0.0, 6.951], [-4.583, 0.0, 6.951], [-1.527, 0.0, 6.951], [-19.859, 0.0, 6.951], [-16.804, 2.16, 6.975], [-13.749, 2.16, 6.975], [-10.694, 2.16, 6.975], [-7.638, 2.16, 6.975], [-4.583, 2.16, 6.975], [-1.528, 2.16, 6.975], [-19.86, 2.16, 6.975], [-18.332, 2.16, 8.559], [-15.276, 2.16, 8.559], [-12.221, 2.16, 8.559], [-9.166, 2.16, 8.559], [-6.111, 2.16, 8.559], [-3.055, 2.16, 8.559], [0.0, 2.16, 8.559], [-18.332, 0.0, 8.559], [-15.276, 0.0, 8.559], [-12.221, 0.0, 8.559], [-9.166, 0.0, 8.559], [-6.111, 0.0, 8.559], [-3.055, 0.0, 8.559], [0.0, 0.0, 8.559], [-16.804, 0.0, 10.074], [-13.736, 0.0, 10.074], [-10.685, 0.0, 10.058], [-7.636, 0.001, 10.018], [-4.584, 0.0, 10.018], [-1.535, 0.0, 10.058], [-19.872, 0.0, 10.074], [-16.804, 2.16, 10.017], [-13.743, 2.16, 10.018], [-10.691, 2.16, 10.01], [-7.64, 2.161, 9.982], [-4.58, 2.161, 9.983], [-1.53, 2.16, 10.01], [-19.865, 2.16, 10.018], [-18.347, 2.162, 11.655], [-15.26, 2.162, 11.656], [-12.18, 2.162, 11.657], [-9.141, 2.162, 11.603], [-6.11, 2.162, 11.577], [-3.078, 2.162, 11.604], [-21.426, 2.162, 11.657], [-18.342, 0.001, 11.636], [-15.264, 0.001, 11.636], [-12.188, 0.001, 11.636], [-9.143, 0.001, 11.589], [-6.11, 0.002, 11.556], [-3.077, 0.001, 11.589], [-0.031, 0.001, 11.635], [-16.803, 0.001, 13.211], [-13.686, 0.001, 13.223], [-10.575, 0.002, 13.208], [-7.585, 0.002, 13.076], [-4.635, 0.002, 13.078], [-1.642, 0.001, 13.208], [-19.92, 0.001, 13.223], [-16.804, 2.162, 12.97], [-13.707, 2.162, 12.973], [-10.611, 2.162, 12.977], [-7.606, 2.162, 12.91], [-4.614, 2.162, 12.91], [-1.607, 2.162, 12.977], [-19.9, 2.162, 12.973], [-15.206, 4.321, 15.289], [-33.338, 8.643, 15.301], [-21.652, 4.318, 15.299], [-18.398, 8.646, 15.289], [-29.868, 4.325, 15.38], [-25.118, 8.647, 15.379], [-16.805, 2.192, 18.93], [-34.67, 4.363, 19.218], [-23.864, 2.19, 19.006], [-20.312, 4.362, 19.218], [-31.135, 2.19, 19.004], [-27.492, 4.355, 19.068], [-17.864, 4.362, 22.613], [-14.299, 2.201, 22.613], [-24.993, 4.362, 22.613], [-21.428, 2.201, 22.613], [-32.122, 4.362, 22.613], [-28.557, 2.201, 22.613], [-15.488, 4.362, 26.115], [-33.31, 6.522, 26.115], [-22.617, 4.362, 26.115], [-19.052, 6.522, 26.115], [-29.746, 4.362, 26.115], [-26.181, 6.522, 26.115]]}, "notes_on_the_results": {"warnings": ["The first layer's atoms have moved sideways against one another by 1.2 Å in rms, so that layer has turned or rearranged under the rest of the film, and the results are for that structure.", "The film wasn't laid on the reconstruction whose surface energy is given, but on a costlier one. On the lower one its height, its structure and any barrier could differ a good deal."], "why_null": "Values of work_of_adhesion_J_per_m2, work_to_part_J_per_m2, work_to_part_before_sides_relax_J_per_m2, work_to_part_by_PET_MAD_J_per_m2, given_back_as_sides_relax_J_per_m2 and contact_angle_degrees that aren't known to be sound are left out."}, "run_times": ["search of a film's placings with PET-MAD (108 atoms): 96 s on 16 vCPUs (AMD EPYC).", "r²SCAN+rVV10 relaxation of a slab, 6 runs (24 to 108 atoms): 27 to 810 s each on 16 vCPUs (AMD EPYC, Intel Xeon)."]}